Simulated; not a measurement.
{"formula": "Sr2ScAlS5", "space_group": "Cmc2_1", "property": "Seebeck coefficient against doping and temperature", "of": {"carriers": "electrons"}, "method": {"name": "Boltzmann equation at a constant relaxation time, on r²SCAN's bands with spin–orbit coupling", "program": "The DFT code and BoltzTraP2 26.3.1", "known_error": "In our only tests with gaps over 1 eV in r²SCAN, on three oxides and TiCoSb, whose gaps reach 2.2 eV, it fell short of all 14 measured coefficients, typically by a third. Our checks add no k-points between the lines that a note describes, so a value can occasionally be off by several times what they show, above all where many bands cross near an edge, as in a supercell."}, "notes": ["Each mass is that of one parabolic band with as many electrons and the same conductivity or Seebeck coefficient.", "While one sign of carrier conducts, the coefficient depends on how the relaxation time changes with energy, and not on its length. The second set of values has scattering in proportion to the density of states, which in doped crystals missed measurements by more, nearly always falling short, and sometimes had the wrong sign.", "The highest power factor is sought among the dopings of 10¹⁷ to 10²¹ per cm³ that give the coefficient the carriers' own sign, and leave the Fermi level within 0.5 eV of the gap.", "Doping only moves the Fermi level in the static crystal's bands, which is crude at 10²¹ per cm³. Phonon drag and polarons are left out, and whether the crystal can be so doped or so heated isn't calculated.", "The remaining notes are on the crystal's structure and ground state.", "The gap in r²SCAN is typically 20 to 30% too narrow, by our tests."], "caution": "Some of these results are doubtful; see the notes after them.", "structure": {"cell": {"a": 3.864, "b": 17.317, "c": 12.316}, "sites": [["Sr", "4a", 0, 0.1164, 0], ["Sr", "4a", 0, 0.1298, 0.3616], ["Sc", "4a", 0, 0.2101, 0.6544], ["Al", "4a", 0, 0.4393, 0.2479], ["S", "4a", 0, 0.0495, 0.647], ["S", "4a", 0, 0.2919, 0.0176], ["S", "4a", 0, 0.3132, 0.3019], ["S", "4a", 0, 0.3516, 0.6769], ["S", "4a", 0, 0.5007, 0.4039]], "relaxed_in": "r²SCAN", "starting_structure": "a calculated one from the Alexandria database"}, "values": {"net_doping_per_cm3": [1e+18, 1e+19, 1e+20, 1e+21], "seebeck_coefficient_microvolt_per_K": {"300 K": [-471, -277, -114, -17], "600 K": [-566, -368, -182, -37], "900 K": [-614, -416, -223, -56]}, "seebeck_coefficient_with_scattering_by_density_of_states_microvolt_per_K": {"300 K": [-413, -220, -69, 1], "600 K": [-509, -313, -136, -5], "900 K": [-564, -367, -179, -20]}, "seebeck_coefficient_by_axis_microvolt_per_K": {"a": {"300 K": [-475, -282, -119, -23], "600 K": [-572, -375, -188, -48], "900 K": [-622, -424, -231, -69]}, "b": {"300 K": [-441, -246, -63, 26], "600 K": [-503, -305, -108, 39], "900 K": [-537, -339, -140, 33]}, "c": {"300 K": [-471, -278, -114, -5], "600 K": [-565, -368, -180, -11], "900 K": [-608, -410, -215, -23]}}, "conductivity_over_relaxation_time_1e18_per_ohm_m_s": {"300 K": [0.041, 0.4, 3.7, 24], "600 K": [0.036, 0.36, 3.4, 23], "900 K": [0.033, 0.32, 3.1, 22]}, "conductivity_over_relaxation_time_by_axis_1e18_per_ohm_m_s": {"a": {"300 K": [0.073, 0.72, 6.9, 51], "600 K": [0.067, 0.67, 6.5, 50], "900 K": [0.063, 0.62, 6.1, 47]}, "b": {"300 K": [0.011, 0.1, 0.72, 0.49], "600 K": [0.0067, 0.065, 0.48, 0.53], "900 K": [0.0043, 0.042, 0.34, 0.56]}, "c": {"300 K": [0.039, 0.38, 3.6, 21], "600 K": [0.035, 0.34, 3.3, 19], "900 K": [0.031, 0.3, 2.9, 17]}}, "fermi_level_above_the_conduction_band_bottom_eV": {"300 K": [-0.08, -0.01, 0.08, 0.36], "600 K": [-0.21, -0.09, 0.05, 0.35], "900 K": [-0.37, -0.19, 0.01, 0.34]}, "conductivity_mass_in_electron_masses": {"300 K": [0.69, 0.7, 0.76, 1.2], "600 K": [0.78, 0.78, 0.82, 1.2], "900 K": [0.87, 0.87, 0.91, 1.3]}, "seebeck_mass_in_electron_masses": {"300 K": [0.84, 0.85, 0.91, 0.58], "600 K": [0.87, 0.88, 0.88, 0.62], "900 K": [0.85, 0.85, 0.84, 0.64]}, "highest_power_factor_over_relaxation_time_1e10_W_per_m_K2_s": {"300 K": 4.9, "600 K": 12, "900 K": 17}, "doping_at_that_power_factor_per_cm3": {"300 K": 8e+19, "600 K": 1e+20, "900 K": 2e+20}, "seebeck_coefficient_at_that_power_factor_microvolt_per_K": {"300 K": -130, "600 K": -156, "900 K": -168}, "gap_of_these_bands_eV": 2.31}, "ground_state": {"method": "r²SCAN", "program": "dft", "energy_above_hull_meV_per_atom": 12, "magnetic_order": "none"}, "notes_on_the_results": {"notes": ["The bands have a gap of 2.31 eV, against a gap of 2.32 eV without spin–orbit coupling.", "The sums count the calculated bands' states within 1.2 eV of the band edges, with BoltzTraP2's limit on the Fermi function's argument (fd._FD_XMAX) set to 60. For the second set, our script finds the mean squared velocity at each energy in bins of 0.005 meV, on up to eight randomly shifted k-meshes.", "BoltzTraP2 interpolated the bands from 189 k-points that symmetry leaves distinct, and misses further points near the edges by about 2 meV. The crystal's lattice planes lie up to 12.3 Å apart, so each k-point near a band edge was put on a line of 12 across the zone, at right angles to those planes. As a check, the sums were repeated with lines of half as many, and with a Fourier series that is smoother from one line to the next, each time with other random shifts. That changes the given tables of Seebeck coefficients and conductivities by 5% or less, with a coefficient's size taken as at least 86 μV/K and at most 500.", "The values without an axis are for grains of all orientations side by side. It can conduct under 5% as well along b as it does at best, so the coefficient there is of little use."]}, "run_times": {"this_property": ["r²SCAN+SOC single point with band energies, 3 runs (18 atoms, 24 k-points): from 20 s (bands at 28 k-points) to 68 s (bands at 62 k-points) on 16 vCPUs, summing to 1.9 min.", "r²SCAN+SOC single point with band energies (18 atoms, 24 k-points, bands at 115 k-points): 4.2 min on 16 vCPUs (Intel Xeon).", "BoltzTraP2, band interpolation and Boltzmann transport, 3 runs (18 atoms, 36 bands): from 20 s to 25 s (both of those: 189 irreducible k-points) on 4 vCPUs (AMD EPYC), summing to 65 s.", "Together these used 1.7 vCPU-hours."]}}